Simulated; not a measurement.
{"formula": "TiNbPdZn", "space_group": "P4mm", "property": "electric field gradients and quadrupole couplings", "method": {"name": "r²SCAN", "program": "our DFT code", "known_error": "In our tests on 74 crystals, none a known magnet or with a U, 83 quadrupole couplings lay typically 10% from the measured ones, but small ones can be far off, and in four salts with nearly degenerate d orbitals Fe's Mössbauer splittings were mostly 1.6 to 3 times too large."}, "notes": ["The gradients are for atoms at rest. Vzz is the tensor's principal value of largest size. A coupling is the size of eQVzz/h, for the isotope's tabulated quadrupole moment Q (Stone, IAEA, INDC(NDS)-0833, 2021).", "The gradient at Pd is what is left of large parts that cancel. In our repeats of gradients over 0.3 × 10²¹ V/m² that passed our other checks, our DFT code's and VASP's sizes differed by over a quarter at 3 of 36 sites of Pd and 12 of 55 of Pt.", "The gradients are those of the magnetic state, whose order, uneven filling of the orbitals or slight distortion can give a site a gradient or an asymmetry that the structure's symmetry forbids. Where it makes a site's atoms differ, the largest is given. An NQR line leaves out the hyperfine field of that order, which would split it."], "caution": "Some of these results are doubtful; see the notes after them.", "values": {"sites": {"Ti": {"Vzz_1e21_V_per_m2": -1.87, "asymmetry": 0.0, "isotope": "49Ti", "quadrupole_coupling_size_MHz": 11.1, "highest_NQR_line_MHz": 2.39}, "Nb": {"Vzz_1e21_V_per_m2": -0.63, "asymmetry": 0.0, "Vzz_axis": "along c", "isotope": "93Nb", "quadrupole_coupling_size_MHz": 4.86, "highest_NQR_line_MHz": 0.809}, "Pd": {"Vzz_1e21_V_per_m2": 2.78, "asymmetry": 0.0, "isotope": "105Pd", "quadrupole_coupling_size_MHz": 44.4, "highest_NQR_line_MHz": 13.3}, "Zn": {"Vzz_1e21_V_per_m2": -2.56, "asymmetry": 0.0, "isotope": "67Zn", "quadrupole_coupling_size_MHz": 7.54, "highest_NQR_line_MHz": 2.26}}}, "structure": {"cell": {"a": 2.821, "c": 7.947}, "sites": [["Ti", "1a", 0, 0, 0], ["Nb", "1b", 0.5, 0.5, 0.2797], ["Pd", "1b", 0.5, 0.5, 0.7602], ["Zn", "1a", 0, 0, 0.5404]], "relaxed_in": "r²SCAN", "starting_structure": "a calculated one from the Alexandria database"}, "ground_state": {"method": "r²SCAN", "program": "our DFT code", "energy_above_hull_meV_per_atom": 81, "magnetic_order": "ferromagnetic", "kind_of_order_is_decided_in_this_method": false}, "notes_on_the_results": {"notes": ["By Löwdin's projections, Nb's d orbitals hold 4.59 electrons, and dxy + dx²−y² − (dxz + dyz)/2 − dz² is 0.00, with z along the axis of Vzz. These counts move charge from anions to cations, so they compare only between sites with like neighbours, and to about 0.03 electron. A positive imbalance makes Vzz more positive, but uneven p orbitals, which aren't counted, often outweigh it.", "At Ti, Pd and Zn, a coarser mesh of k-points may change the gradient by up to a quarter, or by 0.04 × 10²¹ V/m² where it is small.", "The remaining notes are on the crystal's structure and ground state.", "The magnetic order is undecided, since the lowest states are too close to rank with confidence. DFT often gives a metal weak moments that the real one lacks, so this one's may not be real."]}, "run_times": {"this_property": ["Our DFT code, r²SCAN single point with electric field gradients, 2 runs (4 atoms, spin-polarised): 81 s (6,174 k-points) and 2.2 min (15,680 k-points) on 16 vCPUs.", "Our DFT code, r²SCAN single point (4 atoms, 3,456 k-points, spin-polarised): 2.2 min on 4 vCPUs (Intel Xeon).", "Together these used 66 vCPU-minutes."]}}